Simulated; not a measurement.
{"formula": "Rb2PdBr2Cl2", "space_group": "Cmmm", "property": "spin–orbit splittings at the band edges", "method": {"name": "r²SCAN with spin–orbit coupling", "program": "dft", "known_error": "In our tests on 11 semiconductors with no atom heavier than tellurium, r²SCAN's split-off energies were typically 5% under the measured ones (in Carrier and Wei, arXiv:cond-mat/0403409), while its gaps are usually too narrow, and its spin splittings have had only one test against measurement (Sakano et al., arXiv:1205.3005)."}, "notes": ["The bands, and so the gap, were made self-consistent with spin–orbit coupling, with no atom moved.", "The crystal has an inversion, which with time reversal keeps every level twofold, so no band's spins are split.", "Coordinates of k are in the reciprocal axes of the conventional cell.", "The remaining notes are on the crystal's structure and ground state.", "In our tests on compounds of Rh, Ir, Pd, Pt or Au with oxygen or a halogen, the gap in r²SCAN+rVV10 was typically 30 to 50% narrower than HSE06's, which may itself be too wide."], "structure": {"cell": {"a": 9.804, "b": 10.857, "c": 4.365}, "sites": [["Rb", "4e", 0.25, 0.25, 0], ["Pd", "2c", 0.5, 0, 0.5], ["Br", "4h", 0.249, 0, 0.5], ["Cl", "4j", 0, 0.2865, 0.5]], "relaxed_in": "r²SCAN+rVV10", "starting_structure": "a calculated one, made by putting other elements into a structure from the Materials Project or the Crystallography Open Database and relaxing it with the learned potential PET-OMat"}, "values": {"r²SCAN_gap_without_the_coupling_eV": 1.56, "r²SCAN_gap_with_the_coupling_eV": 1.5, "valence_top_at": "zone-boundary point k = (0, 1, 0)", "conduction_bottom_at": "zone-boundary point k = (0, 1, 0)", "valence_spin_splitting_meV": 0, "valence_spin_splitting_coefficient_α_eV_Å": 0, "conduction_spin_splitting_meV": 0, "conduction_spin_splitting_coefficient_α_eV_Å": 0}, "ground_state": {"method": "r²SCAN+rVV10", "program": "dft", "energy_above_hull_meV_per_atom": 0, "magnetic_order": "none"}, "notes_on_the_results": {"notes": ["Without the coupling, neither edge is a threefold level that lies clear of the other bands, so no split-off energy is given."]}, "run_times": {"this_property": ["r²SCAN single point, 2 runs (7 atoms): 7 s (48 k-points) and 11 s (168 k-points) on 4 vCPUs (AMD EPYC).", "r²SCAN single point with band energies, 2 runs (7 atoms, 48 k-points): 6 s (bands at 4 k-points) and 9 s (bands at 68 k-points) on 4 vCPUs (AMD EPYC).", "r²SCAN+SOC single point with band energies (7 atoms, 48 k-points, with a search for the band edges over many further k-points): 7 s on 16 vCPUs (AMD EPYC).", "Together these used 4.1 vCPU-minutes."]}}